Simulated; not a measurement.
{"formula": "Tl3YAc2S6", "space_group": "C2/m", "property": "spin–orbit splittings at the band edges", "method": {"name": "r²SCAN with spin–orbit coupling", "program": "dft", "known_error": "In our tests on 11 semiconductors with no atom heavier than tellurium, r²SCAN's split-off energies were typically 5% under the measured ones (in Carrier and Wei, arXiv:cond-mat/0403409), while its gaps are usually too narrow, and its spin splittings have had only one test against measurement (Sakano et al., arXiv:1205.3005)."}, "notes": ["The bands, and so the gap, were made self-consistent with spin–orbit coupling, with no atom moved.", "The crystal has an inversion, which with time reversal keeps every level twofold, so no band's spins are split.", "Coordinates of k are in the reciprocal axes of the conventional cell.", "The remaining notes are on the crystal's structure and ground state.", "The gap in r²SCAN+rVV10 is typically 20 to 30% too narrow, by our tests."], "structure": {"cell": {"a": 7.412, "b": 12.804, "c": 7.758, "beta": 108.44}, "sites": [["Tl", "2a", 0, 0, 0], ["Tl", "4g", 0, 0.3335, 0], ["Y", "2d", 0, 0.5, 0.5], ["Ac", "4h", 0, 0.1667, 0.5], ["S", "4i", 0.2584, 0, 0.7137], ["S", "8j", 0.2253, 0.3441, 0.7074]], "relaxed_in": "r²SCAN+rVV10", "starting_structure": "a calculated one from the Alexandria database"}, "values": {"r²SCAN_gap_without_the_coupling_eV": 2.19, "r²SCAN_gap_with_the_coupling_eV": 2.12, "valence_top_at": "zone-boundary point k = (0, 0, 0.5)", "conduction_bottom_at": "near k = (0.34, 1, −0.42)", "valence_spin_splitting_meV": 0, "valence_spin_splitting_coefficient_α_eV_Å": 0, "conduction_spin_splitting_meV": 0, "conduction_spin_splitting_coefficient_α_eV_Å": 0}, "ground_state": {"method": "r²SCAN+rVV10", "program": "dft", "energy_above_hull_meV_per_atom": 44, "magnetic_order": "none"}, "notes_on_the_results": {"notes": ["Without the coupling, neither edge is a threefold level that lies clear of the other bands, so no split-off energy is given."]}, "run_times": {"this_property": ["r²SCAN single point, 2 runs (12 atoms): 21 s (3×3×3 k-mesh) and 65 s (5×5×5 k-mesh) on 4 vCPUs (Intel Xeon).", "r²SCAN single point with band energies (12 atoms, 3×3×3 k-mesh, bands at 70 k-points): 7 s on 16 vCPUs (AMD EPYC).", "r²SCAN single point with band energies (12 atoms, 3×3×3 k-mesh, bands at 16 k-points): 26 s on 4 vCPUs (Intel Xeon).", "r²SCAN+SOC single point with band energies (12 atoms, 3×3×3 k-mesh, with a search for the band edges over many further k-points): 8.1 min on 16 vCPUs (Intel Xeon).", "Together these used 2.3 vCPU-hours."]}}